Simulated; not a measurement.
{"series": "The open step along [11-2] on fcc Co(111)", "what_changes": "the terraces' width", "about": "These values are gathered from the members' own records, and the series may have further members that aren't given here. A pair of members is compared in the methods that have both. The methods disagree on it if two put it in opposite orders, each by more than any stated margin, and it's otherwise too close to tell if one is within that margin. Signs are counted likewise. A percentage is null where the mean size is within the margin. Agreement between methods doesn't show that they're right.", "quantities": [{"quantity": "the step's energy, in meV/Å", "methods_and_checks": ["Single points in VASP on PBEsol's structures, each stretched to the method's own bulk lattice, at 0 K and with no reconstruction. The slabs are about 18 Å thick, with 0.3 eV of smearing. The method missed our check against 13 measured step energies: r²SCAN+rVV10 was within 20% on Cu, Ag, Pt and Pb, but far off on TiN(111) and Nb(110). Its dipoles were 28% and 76% under two measured ones. For cobalt, r²SCAN+rVV10 may be unreliable. Unlike PBEsol, RPBE and the LDA, it puts the fcc crystal below the hcp one in our runs, and its energies of steps on fcc Co(100) are 53 to 71% above PBEsol's."], "members": [{"member": "4.9 Å, on (132)", "r²SCAN+rVV10": 190.0, "PBEsol": 224.2, "RPBE": 175.4, "LDA": 242.6}, {"member": "7.3 Å, on (243)", "r²SCAN+rVV10": 188.6, "PBEsol": 225.0, "RPBE": 175.5, "LDA": 242.9}, {"member": "9.8 Å, on (354)", "r²SCAN+rVV10": 187.4, "PBEsol": 225.4, "RPBE": 175.8, "LDA": 242.9}, {"member": "13.5 Å, on (9 13 11)", "r²SCAN+rVV10": 188.8, "PBEsol": 225.6, "RPBE": 176.6, "LDA": 243.8}], "agreement": {"margin": 3.0, "all methods": {"on_each_member's_sign": {"agree": 4, "disagree": 0}, "on_each_pair's_order": {"agree": 0, "disagree": 0, "too_close_to_tell": 6}}, "PBEsol against r²SCAN+rVV10": {"on_each_member's_sign": {"agree": 4, "disagree": 0}, "on_each_pair's_order": {"agree": 0, "disagree": 0, "too_close_to_tell": 6}, "mean_difference": 36.3, "mean_absolute_difference_as_percent_of_the_mean_size": 19.3, "mean_absolute_difference_in_changes_between_members_as_percent_of_their_mean_size": null}, "RPBE against r²SCAN+rVV10": {"on_each_member's_sign": {"agree": 4, "disagree": 0}, "on_each_pair's_order": {"agree": 0, "disagree": 0, "too_close_to_tell": 6}, "mean_difference": -12.9, "mean_absolute_difference_as_percent_of_the_mean_size": 6.8, "mean_absolute_difference_in_changes_between_members_as_percent_of_their_mean_size": null}, "LDA against r²SCAN+rVV10": {"on_each_member's_sign": {"agree": 4, "disagree": 0}, "on_each_pair's_order": {"agree": 0, "disagree": 0, "too_close_to_tell": 6}, "mean_difference": 54.4, "mean_absolute_difference_as_percent_of_the_mean_size": 28.8, "mean_absolute_difference_in_changes_between_members_as_percent_of_their_mean_size": null}}}, {"quantity": "the step's dipole, in debye for each period", "methods_and_checks": ["Single points in VASP on PBEsol's structures, each stretched to the method's own bulk lattice, at 0 K and with no reconstruction. The slabs are about 18 Å thick, with 0.3 eV of smearing. The method missed our check against 13 measured step energies: r²SCAN+rVV10 was within 20% on Cu, Ag, Pt and Pb, but far off on TiN(111) and Nb(110). Its dipoles were 28% and 76% under two measured ones. For cobalt, r²SCAN+rVV10 may be unreliable. Unlike PBEsol, RPBE and the LDA, it puts the fcc crystal below the hcp one in our runs, and its energies of steps on fcc Co(100) are 53 to 71% above PBEsol's."], "members": [{"member": "4.9 Å, on (132)", "r²SCAN+rVV10": 0.369}, {"member": "7.3 Å, on (243)", "r²SCAN+rVV10": 0.392, "RPBE": 0.407}, {"member": "9.8 Å, on (354)", "LDA": 0.412}, {"member": "13.5 Å, on (9 13 11)", "r²SCAN+rVV10": 0.389, "PBEsol": 0.428, "RPBE": 0.409}], "agreement": {"margin": 0.02, "all methods": {"on_each_member's_sign": {"agree": 2, "disagree": 0}, "on_each_pair's_order": {"agree": 0, "disagree": 0, "too_close_to_tell": 1}}, "RPBE against r²SCAN+rVV10": {"on_each_member's_sign": {"agree": 2, "disagree": 0}, "on_each_pair's_order": {"agree": 0, "disagree": 0, "too_close_to_tell": 1}, "mean_difference": 0.0175, "mean_absolute_difference_as_percent_of_the_mean_size": 4.5, "mean_absolute_difference_in_changes_between_members_as_percent_of_their_mean_size": null}}}]}